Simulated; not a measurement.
{"formula": "Rb3BeCl5", "space_group": "I4/mcm", "property": "Bader charges", "method": {"name": "r²SCAN+rVV10, with Bader's analysis of the density", "program": "our DFT code", "known_error": "In our tests on over 100 crystals, our DFT code's and VASP's mean charges of an element differed by 0.01 e in the median, and by about 0.3 e at most, in perchlorates, where our DFT code's match a calculation with all the electrons."}, "notes": ["A Bader charge is not an oxidation state: in a salt it's usually smaller, and in an alloy it also counts how the atoms share the space.", "Our own script averages the atoms' charges, and gives any maximum of the density on a bond between two like atoms of a non-metal or metalloid to those atoms.", "The remaining notes are on the crystal's structure and ground state.", "The gap of a halide in r²SCAN+rVV10 is typically 25 to 35% too narrow, by our tests."], "structure": {"cell": {"a": 8.672, "c": 13.314}, "sites": [["Rb", "4a", 0, 0, 0.25], ["Rb", "8h", 0.1654, 0.6654, 0], ["Be", "4b", 0, 0.5, 0.25], ["Cl", "4c", 0, 0, 0], ["Cl", "16l", 0.1342, 0.6342, 0.3391]], "relaxed_in": "r²SCAN+rVV10", "starting_structure": "a calculated one from the Alexandria database"}, "values": {"mean_charges_e": {"Rb": 0.87, "Be": 1.72, "Cl": -0.86}, "mean_basin_volumes_Å3": {"Rb": 27.1, "Be": 1.8, "Cl": 33.4}}, "ground_state": {"method": "r²SCAN+rVV10", "program": "our DFT code", "energy_above_hull_meV_per_atom": 0, "magnetic_order": "none"}, "run_times": {"this_property": ["Our DFT code, r²SCAN+rVV10 single point with Bader charges (18 atoms, 75 k-points): 32 s on 4 vCPUs (Intel Xeon)."]}}